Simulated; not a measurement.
{"formula": "Rb2KInF6", "space_group": "I4/m", "property": "refractive index and optical absorption", "method": {"name": "r²SCAN by independent particles, moved to HSE06's gap, without excitons, local fields, phonons or spin–orbit coupling", "program": "dft", "known_error": "In our tests on 54 crystals with direct gaps over 1.2 eV, it missed the refractive index measured below the gap by 3% on average, while Abbe numbers were about a quarter too high, and absorption near the edge was often only half the measured."}, "notes": ["The onsets rest on HSE06's gap, which is too narrow in such halides, and leave out excitons, which lower a real edge and so take back part of that error. In our tests on five, that gap lay from 1.5 eV under the measured edge of absorption to 0.3 above it.", "The remaining notes are on the crystal's structure and ground state.", "The gap of a halide in r²SCAN is typically 25 to 35% too narrow, by our tests."], "values": {"refractive_index_at_long_wavelengths": 1.43, "electronic_permittivity": 2.04, "refractive_index_at_589_nm": 1.43, "refractive_index_at_589_nm_by_polarisation": {"across c": 1.43, "along c": 1.44}, "birefringence_at_long_wavelengths": 0.003, "birefringence_at_589_nm": 0.003, "abbe_number": 93, "onset_of_direct_absorption_at_1_per_μm_eV": 7.97, "onset_above_band_gap_eV": 0.34, "onset_of_direct_absorption_at_10_per_μm_eV": 8.4, "direct_absorption_at_589_nm_per_μm": 0, "efficiency_of_an_ideal_solar_cell_0.5_μm_thick_by_direct_absorption_percent": 0.0}, "structure": {"cell": {"a": 6.35, "c": 9.264}, "sites": [["Rb", "4d", 0, 0.5, 0.25], ["K", "2a", 0, 0, 0], ["In", "2b", 0, 0, 0.5], ["F", "4e", 0, 0, 0.2748], ["F", "8h", 0.2148, 0.3396, 0]], "relaxed_in": "r²SCAN", "starting_structure": "a measured one from the Crystallography Open Database"}, "ground_state": {"method": "r²SCAN", "program": "dft", "energy_above_hull_meV_per_atom": 0, "magnetic_order": "none"}, "notes_on_the_results": {"notes": ["Every transition is moved up by 1.30 eV, which makes the least direct gap 7.81 eV, as in HSE06. The band gap in HSE06 is 7.63 eV, and without phonons nothing is absorbed between the two.", "The transition across r²SCAN's least direct gap, at Γ, is forbidden or nearly so: its Kane energy 2|p|²/m is under 0.01 eV. The first transition at that point whose mean Kane energy is 1 eV or more lies 0.18 eV higher.", "The polarisations' onsets lie close together: their spread, from where one reaches 1 per μm to where all do, is 0.02 eV.", "Up to 15 eV, the mean ε₂, smoothed, has peaks of 1.5 at 9.6 eV, 1.7 at 10.9 eV, 1.6 at 12.4 eV and 0.92 at 14.5 eV."]}, "run_times": {"this_property": ["HSE06 single point with band energies (10 atoms, 3×3×3 k-mesh, bands at 5 k-points): 16 s on 16 vCPUs (AMD EPYC).", "r²SCAN single point with independent-particle optics, 2 runs (10 atoms, 5×5×5 k-mesh): 9 s (1 k-point for the optics, 27 empty bands) and 68 s (43 empty bands) on 4 vCPUs (AMD EPYC).", "Together these used 9.4 vCPU-minutes."]}}